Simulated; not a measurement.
{"formula": "Zr2Pd3Al", "space_group": "P6_3/mmc", "property": "electric field gradients and quadrupole couplings", "method": {"name": "r²SCAN", "program": "our DFT code", "known_error": "In our tests on 74 crystals, none a known magnet or with a U, 83 quadrupole couplings lay typically 10% from the measured ones, but small ones can be far off, and in four salts with nearly degenerate d orbitals Fe's Mössbauer splittings were mostly 1.6 to 3 times too large."}, "notes": ["The gradients are for atoms at rest. Vzz is the tensor's principal value of largest size. A coupling is the size of eQVzz/h, for the isotope's tabulated quadrupole moment Q (Stone, IAEA, INDC(NDS)-0833, 2021).", "The gradient at Pd is what is left of large parts that cancel. In our repeats of gradients over 0.3 × 10²¹ V/m² that passed our other checks, our DFT code's and VASP's sizes differed by over a quarter at 3 of 36 sites of Pd and 12 of 55 of Pt.", "The gradients are those of the magnetic state, whose order, uneven filling of the orbitals or slight distortion can give a site a gradient or an asymmetry that the structure's symmetry forbids. Where it makes a site's atoms differ, the largest is given. An NQR line leaves out the hyperfine field of that order, which would split it.", "The remaining notes are on the crystal's structure and ground state.", "r²SCAN can give a metal moments that are too large, or that the real one lacks, and can choose the wrong order."], "caution": "Some of these results are doubtful; see the notes after them.", "structure": {"cell": {"a": 5.4, "c": 8.114}, "sites": [["Zr", "4f", "1/3", "2/3", 0.0587], ["Pd", "6h", 0.8308, 0.6616, 0.25], ["Al", "2a", 0, 0, 0]], "relaxed_in": "r²SCAN", "starting_structure": "a calculated one from the Open Quantum Materials Database"}, "values": {"sites": {"Zr": {"Vzz_1e21_V_per_m2": -4.42, "asymmetry": 0.0, "isotope": "91Zr", "quadrupole_coupling_size_MHz": 18.8, "highest_NQR_line_MHz": 5.65}, "Pd": {"Vzz_1e21_V_per_m2": -4.21, "asymmetry": 0.67, "isotope": "105Pd", "quadrupole_coupling_size_MHz": 67.2, "highest_NQR_line_MHz": 18.8}, "Al": {"Vzz_1e21_V_per_m2": -0.74, "asymmetry": 0.0, "Vzz_axis": "along c", "isotope": "27Al", "quadrupole_coupling_size_MHz": 2.63, "highest_NQR_line_MHz": 0.788}}}, "ground_state": {"method": "r²SCAN", "program": "our DFT code", "energy_above_hull_meV_per_atom": 79, "magnetic_order": "ferromagnetic"}, "notes_on_the_results": {"notes": ["By Löwdin's projections, Al's p orbital along the axis of Vzz holds 0.84 electrons, and the two across it 0.86 each on average. These counts move charge from anions to cations, so they compare only between sites with like neighbours, and to about 0.03 electron. In our tests an imbalance of under 0.2 electron followed the gradient poorly.", "At Zr and Pd, a coarser mesh of k-points may change the gradient by up to a quarter, or by 0.04 × 10²¹ V/m² where it is small."]}, "run_times": {"this_property": ["Our DFT code, r²SCAN single point with electric field gradients, 2 runs (12 atoms, spin-polarised): 29 s (486 k-points) and 39 s (1,152 k-points) on 16 vCPUs.", "Our DFT code, r²SCAN single point (12 atoms, 486 k-points, spin-polarised): 33 s on 16 vCPUs (Intel Xeon).", "Together these used 27 vCPU-minutes."]}}